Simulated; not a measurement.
{"formula": "TiVGa2", "space_group": "P4/mmm", "property": "relaxed structure and formation energy", "method": {"name": "r²SCAN", "program": "dft", "known_error": "On magnetic metals in our tests, it missed measured formation enthalpies by 0.08 eV per atom and volumes by 2% on average. Its competing phases and elements may have used any of our builds. Put on one zero, their energies agreed within 0.13 meV per atom in nine of ten, but about one magnetic run in fifty ended in another state."}, "notes": ["A learned potential took the relaxation's first steps, and DFT finished it. No distortion of lower symmetry was looked for, except any that an order of spins or orbitals brings, so the crystal may be unstable against one.", "The hull is built from a list of measured and predicted phases of these elements, in the same method. Most of those were relaxed by a learned potential and then loosely by DFT, which in a few left the potential's cell as it was.", "In our tests the cohesive energies of 22 transition metals missed by 0.4 eV per atom on average, and a compound carries its elements' errors in proportion.", "The states at the Fermi level are averaged over about 0.1 eV.", "The formation energy is relative to ω-Ti (lower in r²SCAN than its usual form), bcc V and α-Ga."], "caution": "Some of these results are doubtful; see the notes after them.", "values": {"formation_energy_eV_per_atom": -0.407, "energy_above_hull_meV_per_atom": 17, "cohesive_energy_eV_per_atom": 4.17, "band_gap_eV": 0.0, "states_at_fermi_level_per_eV_per_atom": 0.47, "unenhanced_sommerfeld_coefficient_mJ_per_K2_per_mol_of_atoms": 1.1, "density_g_per_cm3": 6.65, "volume_Å3_per_atom": 14.86, "magnetic_order": "antiferromagnetic", "kind_of_order_is_decided_in_this_method": true, "net_moment_μB_per_formula_unit": 0.0, "dimensions_of_bonding": 3, "is_polar": false, "nearest_neighbours_Å": {"V–Ga": 2.74, "Ti–Ti": 2.75}, "neighbours": {"Ti": "4 Ti at 2.75 Å and 8 Ga at 2.80 Å [cuboctahedron]", "V": "8 Ga at 2.74 Å and 4 V at 2.75 Å [cuboctahedron]", "Ga": "4 V at 2.74 Å, 4 Ga at 2.75 Å and 4 Ti at 2.80 Å [cuboctahedron]"}, "shortest_distances_of_other_pairs_Å": {"Ti–V": 3.93}, "lowest_mixture_of_other_formulas": [{"formula": "Ti2Ga3", "space_group": "P4/m", "share_of_atoms": 0.417, "formation_energy_eV_per_atom": -0.507, "structure_is_from": "the Materials Project"}, {"formula": "V3Ga", "space_group": "Fm-3m", "share_of_atoms": 0.333, "formation_energy_eV_per_atom": -0.278, "structure_is_from": "our own calculations"}, {"formula": "TiGa2", "space_group": "I4_1/amd", "share_of_atoms": 0.25, "formation_energy_eV_per_atom": -0.483, "structure_is_from": "the Materials Project"}], "energy_above_that_mixture_meV_per_atom": 17}, "structure": {"cell": {"a": 2.749, "c": 7.869}, "sites": [["Ti", "1a", 0, 0, 0], ["V", "1b", 0, 0, 0.5], ["Ga", "2h", 0.5, 0.5, 0.2553]], "relaxed_in": "r²SCAN", "before_relaxation": {"source": "a calculated one from the Alexandria database", "space_group": "P4/mmm", "cell": {"a": 2.724, "c": 7.995}, "sites": [["Ti", "1a", 0, 0, 0], ["V", "1b", 0, 0, 0.5], ["Ga", "2h", 0.5, 0.5, 0.2578]]}}, "notes_on_the_results": {"notes": ["Another structure of this formula, one from Alexandria in space group P4/mmm too but with its atoms arranged differently, lies 14 meV per atom below the crystal. That structure has a formation energy of −0.421 eV per atom and 14.8 Å³ per atom, and is listed with 4 atoms in its primitive cell. On its own mesh of k-points, that structure's gap is zero in r²SCAN.", "Only some starts reach its moments, and DFT often gives such a metal moments that the real one lacks, so this one's may not be real."]}, "run_times": {"relaxation_and_ground_state": ["The learned potential PET-OMat, first guess at the structure, which DFT may not use (4 atoms): 7 s on 4 vCPUs (Intel Xeon).", "r²SCAN single point, 25 runs: from 4 s (4 atoms, 648 k-points, light settings) to 24 s (8 atoms, 300 k-points, spin-polarised, light settings) on 4 vCPUs (AMD EPYC), summing to 3.6 min.", "r²SCAN relaxation, 4 runs (4 atoms, spin-polarised, 5 steps): from 10 s (600 k-points) to 14 s (588 k-points) on 4 vCPUs (AMD EPYC), summing to 48 s.", "r²SCAN relaxation, 2 runs: 6 s (4 atoms, 3,468 k-points, 4 steps) and 9 s (8 atoms, 300 k-points, spin-polarised, 6 steps) on 16 vCPUs (AMD EPYC).", "r²SCAN single point with band energies (8 atoms, 810 k-points, bands at 186 k-points, spin-polarised): 22 s on 16 vCPUs (Intel Xeon).", "Together these used 28 vCPU-minutes."]}}